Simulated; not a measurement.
{"formula": "Sn3O4", "space_group": "P4_2/mbc", "property": "spin–orbit splittings at the band edges", "method": {"name": "r²SCAN with spin–orbit coupling", "program": "dft", "known_error": "In our tests on 11 semiconductors with no atom heavier than tellurium, r²SCAN's split-off energies were typically 5% under the measured ones (in Carrier and Wei, arXiv:cond-mat/0403409), while its gaps are usually too narrow, and its spin splittings have had only one test against measurement (Sakano et al., arXiv:1205.3005)."}, "notes": ["The bands, and so the gap, were made self-consistent with spin–orbit coupling, with no atom moved.", "The crystal has an inversion, which with time reversal keeps every level twofold, so no band's spins are split.", "The remaining notes are on the crystal's structure and ground state.", "The gap in r²SCAN is typically 20 to 30% too narrow, by our tests."], "values": {"r²SCAN_gap_without_the_coupling_eV": 1.85, "r²SCAN_gap_with_the_coupling_eV": 1.85, "valence_top_at": "M", "conduction_bottom_at": "Γ", "valence_spin_splitting_meV": 0, "valence_spin_splitting_coefficient_α_eV_Å": 0, "conduction_spin_splitting_meV": 0, "conduction_spin_splitting_coefficient_α_eV_Å": 0}, "measured": ["Measured on Sn3O4 (phase not stated): band gap 2.9 eV (approximate value).", "Measured on Sn3O4 (phase not stated): optical gap 2.62 eV (hydrothermally grown microspheres)."], "structure": {"cell": {"a": 8.679, "c": 6.221}, "sites": [["Sn", "4d", 0, 0.5, 0.25], ["Sn", "8h", 0.1482, 0.1657, 0], ["O", "8g", 0.3314, 0.8314, 0.25], ["O", "8h", 0.1002, 0.6245, 0]], "relaxed_in": "r²SCAN", "starting_structure": "a guess, made by putting other elements into another crystal's structure, and relaxing or resizing it with learned potentials"}, "ground_state": {"method": "r²SCAN", "program": "dft", "energy_above_hull_meV_per_atom": 38, "magnetic_order": "none"}, "notes_on_the_results": {"notes": ["Without the coupling, neither edge is a threefold level that lies clear of the other bands, so no split-off energy is given.", "The remaining notes are on the crystal's structure and ground state.", "The crystal's relaxation began in space group Pbam with 28 atoms in the primitive cell, and ended within 0.03 Å of the higher symmetry of space group P4_2/mbc."]}, "run_times": {"this_property": ["r²SCAN+SOC single point with band energies (28 atoms, 24 k-points, with a search for the band edges over many further k-points): 31 s on 16 vCPUs (AMD EPYC)."]}}